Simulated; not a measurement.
{"formula": "Ag2In2SeS3", "space_group": "C2", "property": "phonon spectrum", "method": {"name": "harmonic phonons by finite displacements in r²SCAN+rVV10", "program": "The DFT code for the forces and phonopy 4.13 for the dynamical matrices, with our own scripts for the force constants, their interpolation and the sums", "known_error": "In our tests of r²SCAN on insulators without moments, the highest optical frequency at Γ, without any longitudinal shift, was typically 1.3% from the measured one (91 crystals) and the entropy at 298 K 1.2% (62), with nine in ten within about 6 and 4%, but one soft polar mode was 30% too low. Those tests had phonopy's usual interpolation, and not this one, which hasn't been tested against measurement. It's least sure for the softest sound waves, which it can make too stiff or too soft, and so for the displacements, above all in layers, chains or molecules."}, "notes": ["The force constants are from frozen waves at 6 distinct wavevectors, on a superlattice that is at least 11 Å across.", "The LO–TO splitting is from Born charges and ε∞ found by perturbation theory with r²SCAN.", "The optical frequencies at Γ are without the shift of the longitudinal modes.", "The sums over the modes are given whether or not the crystal survives to each temperature, and leave out anharmonicity and thermal expansion.", "An instability between the calculated wavevectors could be missed, as could a weak one to a uniform strain.", "The Debye temperature is that of a Debye spectrum with the same mean frequency, and can lie far from the usual one, which rests on the sound waves.", "Wavevectors q are in the reciprocal axes of the conventional cell.", "The remaining notes are on the crystal's structure and ground state.", "r²SCAN+rVV10 puts Cu's and Ag's filled d levels too high, so such a compound's gap is typically 0.6 to 1.1 eV too narrow, and can close."], "structure": {"cell": {"a": 12.827, "b": 5.879, "c": 5.974, "beta": 117.4}, "sites": [["Ag", "4c", 0.1346, 0, 0.8647], ["In", "4c", 0.1251, 0.4866, 0.377], ["Se", "2a", 0, 0.7459, 0], ["S", "2b", 0, 0.2502, 0.5], ["S", "4c", 0.2479, 0.2338, 0.2631]], "relaxed_in": "r²SCAN+rVV10", "starting_structure": "a calculated one from the Open Quantum Materials Database"}, "values": {"has_imaginary_modes": false, "highest_frequency_cm-1": 342, "optical_frequencies_at_gamma_cm-1": [20, 30, 48, 54, 68, 71, 110, 125, 139, 145, 200, 201, 221, 223, 231, 275, 280, 296, 316, 317, 323], "highest_longitudinal_frequency_at_gamma_cm-1": 342, "frequencies_at_zone_boundary_cm-1": {"q = (1, 0, 0)": [23, 29, 40, 42, 45, 45, 49, 53, 98, 99, 119, 133, 147, 200, 218, 220, 228, 231, 286, 287, 288, 312, 326, 333], "q = (1, 0, 1/2)": [25, 32, 39, 44, 50, 58, 59, 66, 97, 107, 118, 123, 148, 199, 207, 212, 229, 235, 285, 289, 299, 317, 320, 330], "q = (1/2, 1/2, 1/2)": [26, 29, 33, 35, 40, 40, 61, 63, 100, 108, 123, 129, 146, 197, 211, 221, 226, 229, 275, 287, 296, 313, 320, 328], "q = (1/2, 1/2, 0)": [26, 32, 35, 44, 53, 54, 64, 67, 93, 104, 118, 129, 145, 199, 212, 220, 225, 231, 282, 286, 298, 315, 326, 329], "q = (0, 0, 1/2)": [28, 28, 40, 40, 50, 56, 64, 68, 94, 101, 119, 129, 149, 197, 210, 221, 227, 234, 272, 295, 300, 314, 320, 330]}, "dispersion_cm-1": {"(ζ, 0, 0)": {"ζ = 0": [0, 0, 0, 20, 30, 49, 54, 68, 71, 110, 125, 139, 149, 200, 216, 221, 227, 232, 275, 281, 296, 316, 323, 339], "ζ = 1/4*": [12, 12, 21, 26, 31, 48, 53, 66, 69, 111, 127, 137, 149, 200, 216, 221, 227, 232, 276, 282, 295, 316, 324, 339], "ζ = 1/2*": [19, 22, 28, 32, 42, 50, 56, 62, 65, 113, 129, 130, 148, 200, 217, 221, 228, 231, 279, 284, 293, 314, 325, 337], "ζ = 3/4*": [22, 27, 37, 38, 42, 47, 54, 58, 79, 111, 122, 132, 148, 200, 218, 220, 228, 231, 283, 286, 290, 313, 326, 334], "ζ = 1": [23, 29, 40, 42, 45, 45, 49, 53, 98, 99, 119, 133, 147, 200, 218, 220, 228, 231, 286, 287, 288, 312, 326, 333]}, "(0, ζ, 0)": {"ζ = 0": [0, 0, 0, 20, 30, 48, 54, 68, 71, 112, 125, 139, 145, 201, 205, 223, 228, 231, 280, 283, 300, 317, 323, 332], "ζ = 1/4*": [21, 23, 31, 31, 47, 49, 59, 68, 69, 111, 121, 136, 145, 202, 206, 221, 228, 231, 282, 282, 300, 316, 325, 330], "ζ = 1/2*": [29, 33, 33, 39, 53, 58, 60, 69, 89, 112, 112, 131, 145, 199, 212, 220, 225, 231, 283, 286, 298, 315, 327, 327], "ζ = 3/4*": [29, 31, 39, 40, 49, 53, 53, 62, 99, 102, 117, 132, 146, 199, 212, 224, 227, 229, 284, 287, 293, 313, 328, 329], "ζ = 1": [23, 29, 40, 42, 45, 45, 49, 53, 98, 99, 119, 133, 147, 200, 218, 220, 228, 231, 286, 287, 288, 312, 326, 333]}, "(0, 0, ζ)": {"ζ = 0": [0, 0, 0, 20, 30, 48, 54, 69, 71, 110, 126, 139, 145, 200, 216, 221, 224, 236, 275, 294, 296, 316, 318, 328], "ζ = 1/8*": [12, 16, 22, 27, 34, 48, 54, 68, 70, 110, 125, 138, 146, 200, 215, 221, 226, 234, 275, 294, 297, 316, 318, 328], "ζ = 1/4*": [21, 24, 29, 36, 48, 54, 58, 66, 69, 109, 124, 134, 147, 199, 213, 221, 228, 233, 274, 294, 299, 315, 319, 329], "ζ = 3/8*": [26, 27, 35, 41, 49, 56, 65, 68, 81, 106, 121, 130, 148, 198, 211, 221, 227, 234, 273, 294, 300, 314, 320, 329], "ζ = 1/2": [28, 28, 40, 40, 50, 56, 64, 68, 94, 101, 119, 129, 149, 197, 210, 221, 227, 234, 272, 295, 300, 314, 320, 330]}}, "density_of_states": {"bin_width_cm-1": 20, "percent_of_modes": [0, 15, 12, 7, 3, 6, 7, 4, 0, 4, 7, 10, 0, 3, 10, 5, 8, 0]}, "mean_frequency_cm-1": 161, "mean_frequency_by_element_cm-1": {"Ag": 69, "In": 123, "Se": 149, "S": 251}, "debye_temperature_of_the_mean_frequency_K": 309, "widest_gap_cm-1": 45, "branch_groups": [{"branches": 13, "range_cm-1": [0, 151], "kinetic_energy_percent": {"Ag": 44, "In": 35, "Se": 13}}, {"branches": 5, "range_cm-1": [196, 236], "kinetic_energy_percent": {"S": 55, "Se": 26, "In": 13}}, {"branches": 3, "range_cm-1": [272, 302], "kinetic_energy_percent": {"S": 84, "In": 14}}, {"branches": 3, "range_cm-1": [312, 342], "kinetic_energy_percent": {"S": 88, "In": 12}}], "zero_point_energy_meV_per_atom": 29.9, "vibrational_free_energy_meV_per_atom": {"50 K": 28, "100 K": 21, "200 K": -4, "298 K": -40, "600 K": -193, "1000 K": -455}, "vibrational_entropy_J_per_K_mol_atoms": {"50 K": 8.4, "100 K": 17.3, "200 K": 30.6, "298 K": 39.6, "600 K": 56.4, "1000 K": 69.0}, "isochoric_heat_capacity_J_per_K_mol_atoms": {"50 K": 9.9, "100 K": 16.1, "200 K": 21.6, "298 K": 23.3, "600 K": 24.5, "1000 K": 24.8}, "isochoric_specific_heat_at_298_K_J_per_g_K": 0.3, "mean_on_site_force_constant_N_per_m": {"Ag": 48, "In": 154, "Se": 124, "S": 131}, "rms_displacement_along_one_axis_at_298_K_Å": {"Ag": 0.199, "In": 0.129, "Se": 0.141, "S": 0.137}, "rms_displacement_along_one_axis_at_0_K_Å": {"Ag": 0.058, "In": 0.044, "Se": 0.047, "S": 0.055}, "rms_displacement_by_axis_at_298_K_Å": {"Ag": {"a": 0.199, "b": 0.208, "c": 0.187}, "In": {"a": 0.125, "b": 0.132, "c": 0.131}, "Se": {"a": 0.166, "b": 0.127, "c": 0.143}, "S": {"a": 0.134, "b": 0.135, "c": 0.133}}}, "ground_state": {"method": "r²SCAN+rVV10", "program": "dft", "energy_above_hull_meV_per_atom": 7, "magnetic_order": "none"}, "notes_on_the_results": {"notes": ["For the interpolation, each force constant, apart from the dipoles' part, which is summed by Ewald's method, is shared among its pair's periodic images, with weights that fall as the seventh power of their distance, and the shares are then adjusted to meet Born and Huang's conditions of rotational invariance and zero stress. That leaves the modes at the superlattice's own wavevectors as they were calculated.", "The zone's boundary is listed only where a wave doubles the cell. The softest mode there has 79% of its kinetic energy on Ag and 15% on Se. Ag moves furthest.", "The dispersion's lines are in the reciprocal axes of the conventional cell, and run from Γ up to the wave that doubles the primitive cell. A point with * is interpolated, which is least sure for the lowest branches, and can make a real mode imaginary, or an imaginary one real. At ζ = 0 the longitudinal modes have their shift for that direction."]}, "run_times": {"this_property": ["r²SCAN+rVV10 single point, 114 runs: from 14 s (8 atoms, 256 k-points) to 69 s (16 atoms, 128 k-points) on 16 vCPUs, summing to 61 min.", "r²SCAN DFPT permittivity and Born charges with their ground state (8 atoms, 200 k-points, further k-points of its own for the field's response): 87 s on 16 vCPUs (AMD EPYC).", "phonopy, phonon spectrum and thermal properties from given force constants (8 atoms): 3 s on 4 vCPUs (Intel Xeon).", "phonopy, phonon spectrum and thermal properties from given force constants (8 atoms): 16 s on 1 vCPU (Intel Xeon).", "phonopy, phonon density of states from given force constants (8 atoms): 7 s on 1 vCPU (Intel Xeon).", "phonopy, phonon dispersion from given force constants (8 atoms): 1 s on 1 vCPU (Intel Xeon).", "Together these used 17 vCPU-hours."]}}